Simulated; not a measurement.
{"material": "amorphous Si₀.₅Zr₀.₅O₁.₇₁N₀.₁₉ on 4H-SiC", "family": "amorphous insulators on GaN and silicon carbide", "design": {"channel": "4H-SiC", "host": "Zr", "guest": "Si", "share": 0.5, "nitrogen": 0.1}, "what": "one cell of amorphous Si₀.₅Zr₀.₅O₁.₇₁N₀.₁₉", "formula": "Zr19N8O64Si19", "method": "Quenched from the melt with the learned potential PET-MAD, which also gave the vibrations, and relaxed with its cell in r²SCAN (our DFT code). The gap with vibrations is from one snapshot, so its difference from the gap at rest is noisy. A gap is at Γ. It passes over one filled level for every 20 anions, and up to as many empty ones that are spread over fewer than ten atoms. The optical permittivity is from r²SCAN in VASP.", "check_against_measurements": {"summary": "Barriers for holes were compared with 18 photoemission values from three groups, mostly of simple oxides on GaN. A change of insulator within one group's values was 0.63 eV off, against 1.03 eV for predicting no change, but among the metal oxides alone it was hardly better than predicting no change. Barriers for electrons failed the same check (1.6 eV off, no better than no change), and oxynitrides, the interface's own dipole and the other properties are unchecked.", "properties": {"barrier for holes": {"bar": "missed, with an error in a change of 0.63 eV, where 0.5 was allowed and predicting no change gives 1.03", "least_change_taken_as_resolved": "0.65 eV"}}, "failed": {"barrier for electrons": "an error in a change of 1.63 eV, against a bar of 0.50 and 1.60 for predicting no change"}}, "known_limit": "Against 12 measured cases on GaN and SiC, ten of this method's conduction edges were within about 0.8 eV, as often high as low. MgO's was about 3 eV too low, and that of an oxide of Al and Ti 1.5 eV too high. So a change in the barrier for electrons between insulators was no better than predicting none.", "caveats": ["By our own rule, a cell is partly crystallised if its cations' strongest Bragg peak is over half a perfect crystal's. Glassy ones have 0.15 to 0.4 of it, and some lie between.", "The hybrid's gaps of these glasses can miss those of real films by about 2 eV either way. Silica's is 9.9 eV against a measured 8.9 (Afanas'ev and Stesmans, 2000), and MgO's barriers on GaN are 2.3 eV for holes and 0.1 for electrons, against a measured 1.2 and 2.8 (Supardan and colleagues, 2019)."], "quench_ps": 13.8, "partly_crystallised": false, "density_g_cm3": 3.458, "optical_permittivity_zz": 3.121, "gap_ev": {"r2scan": 4.138, "hse06": 5.155, "dielectric_dependent_pbe0": 6.571, "dielectric_dependent_pbe0_with_vibrations": 6.405}, "cations": {"Si": {"anions_around": 4.0, "median_bond_angstrom": 1.639}, "Zr": {"anions_around": 5.684, "median_bond_angstrom": 2.116}}, "largest_force_left_ev_angstrom": 0.037, "structure_from_learned_potential": {"lattice_angstrom": [[11.747, 0.0, 0.0], [0.0, 11.747, 0.0], [0.0, 0.0, 11.747]], "sites_fractional": [["O", 0.7307, 0.1336, 0.738], ["O", 0.4881, 0.3177, 0.0371], ["O", 0.4111, 0.3674, 0.5983], ["O", 0.7515, 0.7957, 0.0176], ["O", 0.0733, 0.2471, 0.1035], ["Si", 0.8245, 0.8294, 0.9042], ["O", 0.4938, 0.169, 0.4365], ["O", 0.9339, 0.4386, 0.0987], ["O", 0.4716, 0.5676, 0.5503], ["Zr", 0.4401, 0.7228, 0.2005], ["N", 0.156, 0.7375, 0.8025], ["Si", 0.815, 0.0577, 0.5097], ["O", 0.8748, 0.6941, 0.4209], ["O", 0.0595, 0.9099, 0.2392], ["Zr", 0.7736, 0.3141, 0.3787], ["O", 0.2867, 0.0466, 0.0896], ["Si", 0.5278, 0.363, 0.91], ["Zr", 0.6194, 0.0618, 0.1348], ["Si", 0.5119, 0.2181, 0.3091], ["Zr", 0.3094, 0.4757, 0.2594], ["Si", 0.0635, 0.7407, 0.9147], ["O", 0.5254, 0.7886, 0.5771], ["O", 0.0047, 0.6172, 0.889], ["Si", 0.0437, 0.9744, 0.5841], ["O", 0.1286, 0.7496, 0.0373], ["O", 0.2569, 0.5271, 0.645], ["O", 0.4361, 0.0876, 0.9252], ["O", 0.0436, 0.5448, 0.4802], ["O", 0.5264, 0.932, 0.0878], ["O", 0.7141, 0.522, 0.701], ["O", 0.0442, 0.1468, 0.8059], ["Si", 0.9868, 0.4323, 0.2262], ["O", 0.2794, 0.6402, 0.2251], ["O", 0.4655, 0.5449, 0.1728], ["N", 0.6672, 0.118, 0.9844], ["O", 0.0903, 0.4057, 0.8544], ["Zr", 0.5884, 0.077, 0.8169], ["Zr", 0.9456, 0.8573, 0.3481], ["Zr", 0.0419, 0.2217, 0.434], ["O", 0.0273, 0.8695, 0.4993], ["O", 0.5464, 0.4969, 0.9341], ["O", 0.7301, 0.548, 0.14], ["O", 0.6484, 0.637, 0.4562], ["O", 0.6484, 0.303, 0.5178], ["O", 0.2177, 0.2053, 0.9306], ["Zr", 0.0418, 0.2727, 0.9355], ["O", 0.7889, 0.9533, 0.8605], ["Si", 0.5188, 0.6859, 0.4872], ["O", 0.0719, 0.7094, 0.3255], ["O", 0.3323, 0.8396, 0.6765], ["O", 0.4187, 0.7429, 0.0205], ["N", 0.1279, 0.4324, 0.2379], ["O", 0.4271, 0.3325, 0.8199], ["Zr", 0.3734, 0.9285, 0.0151], ["Si", 0.4678, 0.8183, 0.7004], ["N", 0.7222, 0.3393, 0.0776], ["Zr", 0.35, 0.1913, 0.0399], ["Zr", 0.8504, 0.5753, 0.7966], ["Si", 0.4095, 0.2677, 0.6955], ["O", 0.2659, 0.9365, 0.8638], ["O", 0.682, 0.4532, 0.3221], ["O", 0.8416, 0.7607, 0.2225], ["Zr", 0.6701, 0.4796, 0.5541], ["Zr", 0.1537, 0.5476, 0.7847], ["O", 0.4695, 0.1415, 0.2025], ["Zr", 0.4289, 0.6179, 0.9094], ["O", 0.6421, 0.3, 0.8668], ["N", 0.8311, 0.4438, 0.5008], ["O", 0.2836, 0.5448, 0.8931], ["Zr", 0.7487, 0.6256, 0.3041], ["Si", 0.8015, 0.4578, 0.06], ["O", 0.472, 0.3497, 0.288], ["O", 0.1559, 0.214, 0.3122], ["Si", 0.7357, 0.8187, 0.1521], ["O", 0.0859, 0.0855, 0.5125], ["O", 0.9243, 0.5435, 0.2864], ["O", 0.9625, 0.8366, 0.925], ["Si", 0.2168, 0.8565, 0.7534], ["Si", 0.9878, 0.6221, 0.3857], ["Zr", 0.1665, 0.7852, 0.1945], ["Si", 0.7336, 0.2456, 0.9646], ["Si", 0.3526, 0.4863, 0.5567], ["Si", 0.1575, 0.2929, 0.1996], ["O", 0.3236, 0.8515, 0.1832], ["O", 0.832, 0.966, 0.4117], ["O", 0.7374, 0.9505, 0.1867], ["O", 0.4756, 0.7034, 0.7762], ["Si", 0.5829, 0.1787, 0.546], ["O", 0.8656, 0.1792, 0.4578], ["N", 0.869, 0.2286, 0.9176], ["Zr", 0.2063, 0.0969, 0.794], ["O", 0.4552, 0.7176, 0.3725], ["N", 0.1293, 0.9566, 0.696], ["O", 0.5307, 0.9229, 0.7646], ["O", 0.6805, 0.0797, 0.5292], ["Si", 0.9655, 0.4576, 0.5576], ["O", 0.6528, 0.2166, 0.2845], ["O", 0.9044, 0.0235, 0.6186], ["O", 0.2889, 0.2018, 0.695], ["O", 0.8015, 0.7339, 0.8088], ["Zr", 0.5855, 0.418, 0.1664], ["O", 0.2888, 0.3151, 0.1576], ["O", 0.6328, 0.7408, 0.2134], ["Zr", 0.8719, 0.0911, 0.8045], ["O", 0.9329, 0.3243, 0.3018], ["O", 0.8036, 0.496, 0.9307], ["O", 0.3107, 0.4773, 0.4257], ["O", 0.0383, 0.3405, 0.5506], ["O", 0.9724, 0.516, 0.6831], ["N", 0.5162, 0.1741, 0.6723]]}, "structure_after_r2scan": {"lattice_angstrom": [[11.479, -0.123, -0.153], [-0.123, 12.092, -0.239], [-0.153, -0.239, 11.78]], "sites_fractional": [["O", 0.722, 0.1108, 0.7381], ["O", 0.4799, 0.3221, 0.028], ["O", 0.3985, 0.3632, 0.5848], ["O", 0.7515, 0.7906, 0.0219], ["O", 0.0568, 0.2462, 0.1], ["Si", 0.8384, 0.8282, 0.9206], ["O", 0.4935, 0.1681, 0.4231], ["O", 0.9353, 0.4418, 0.1024], ["O", 0.4735, 0.5623, 0.5574], ["Zr", 0.4382, 0.7019, 0.2087], ["N", 0.1476, 0.7423, 0.7946], ["Si", 0.818, 0.0643, 0.5031], ["O", 0.8776, 0.694, 0.4258], ["O", 0.0635, 0.8937, 0.2431], ["Zr", 0.777, 0.3177, 0.3837], ["O", 0.2813, 0.0389, 0.0776], ["Si", 0.5213, 0.3654, 0.9032], ["Zr", 0.6087, 0.0516, 0.117], ["Si", 0.5105, 0.2199, 0.3008], ["Zr", 0.3101, 0.4637, 0.2586], ["Si", 0.0793, 0.7429, 0.9198], ["O", 0.5272, 0.7805, 0.582], ["O", 0.0221, 0.6173, 0.9053], ["Si", 0.0477, 0.9856, 0.5878], ["O", 0.1732, 0.7699, 0.0294], ["O", 0.2574, 0.5257, 0.6474], ["O", 0.4029, 0.1248, 0.8782], ["O", 0.0481, 0.5505, 0.4898], ["O", 0.5, 0.9517, 0.0383], ["O", 0.7176, 0.5294, 0.7048], ["O", 0.0469, 0.147, 0.8097], ["Si", 0.9863, 0.4313, 0.231], ["O", 0.2736, 0.6249, 0.2191], ["O", 0.4687, 0.5331, 0.1796], ["N", 0.6542, 0.1237, 0.9782], ["O", 0.095, 0.4092, 0.8551], ["Zr", 0.5669, 0.0893, 0.8056], ["Zr", 0.9494, 0.8542, 0.356], ["Zr", 0.0502, 0.2228, 0.4398], ["O", 0.0309, 0.8773, 0.5057], ["O", 0.5506, 0.4954, 0.9293], ["O", 0.7296, 0.5432, 0.1442], ["O", 0.6504, 0.6312, 0.4609], ["O", 0.6476, 0.306, 0.5165], ["O", 0.2124, 0.2113, 0.9403], ["Zr", 0.0417, 0.2768, 0.9311], ["O", 0.8211, 0.9525, 0.8846], ["Si", 0.5195, 0.6762, 0.4941], ["O", 0.0792, 0.7078, 0.3387], ["O", 0.3253, 0.8325, 0.6687], ["O", 0.4342, 0.7335, 0.0371], ["N", 0.1298, 0.4219, 0.2404], ["O", 0.4228, 0.3483, 0.8029], ["Zr", 0.336, 0.8974, 0.0259], ["Si", 0.464, 0.8221, 0.6987], ["N", 0.7208, 0.3432, 0.0688], ["Zr", 0.3535, 0.1837, 0.0374], ["Zr", 0.8589, 0.5812, 0.8044], ["Si", 0.3997, 0.2721, 0.6844], ["O", 0.2727, 0.9293, 0.8632], ["O", 0.686, 0.4535, 0.3254], ["O", 0.839, 0.7607, 0.2298], ["Zr", 0.671, 0.4802, 0.558], ["Zr", 0.1576, 0.5474, 0.7892], ["O", 0.4691, 0.141, 0.1911], ["Zr", 0.4471, 0.6247, 0.909], ["O", 0.6325, 0.2946, 0.8606], ["N", 0.8339, 0.4457, 0.507], ["O", 0.2936, 0.5616, 0.8957], ["Zr", 0.7483, 0.6221, 0.3077], ["Si", 0.8015, 0.4597, 0.0583], ["O", 0.4654, 0.3456, 0.2852], ["O", 0.1484, 0.2086, 0.307], ["Si", 0.7304, 0.8103, 0.1564], ["O", 0.0915, 0.0908, 0.5158], ["O", 0.9289, 0.5436, 0.2925], ["O", 0.975, 0.8234, 0.9608], ["Si", 0.2131, 0.8576, 0.7493], ["Si", 0.9927, 0.6232, 0.3953], ["Zr", 0.1687, 0.7707, 0.2031], ["Si", 0.7276, 0.2458, 0.9587], ["Si", 0.3489, 0.4841, 0.556], ["Si", 0.1498, 0.2845, 0.1966], ["O", 0.3264, 0.8388, 0.2012], ["O", 0.8371, 0.9705, 0.4063], ["O", 0.7129, 0.9391, 0.1851], ["O", 0.4797, 0.7236, 0.787], ["Si", 0.5807, 0.184, 0.5377], ["O", 0.8711, 0.1824, 0.4545], ["N", 0.8637, 0.2291, 0.91], ["Zr", 0.2231, 0.1016, 0.8017], ["O", 0.4508, 0.7008, 0.3799], ["N", 0.1331, 0.9649, 0.7012], ["O", 0.5228, 0.9361, 0.7493], ["O", 0.6817, 0.0901, 0.5194], ["Si", 0.9724, 0.4617, 0.5623], ["O", 0.6518, 0.2334, 0.2755], ["O", 0.9056, 0.033, 0.6152], ["O", 0.2751, 0.2072, 0.6898], ["O", 0.8175, 0.737, 0.8174], ["Zr", 0.5888, 0.4094, 0.169], ["O", 0.2836, 0.3016, 0.1556], ["O", 0.6287, 0.7312, 0.2154], ["Zr", 0.8725, 0.0866, 0.8059], ["O", 0.9313, 0.3289, 0.3037], ["O", 0.8075, 0.504, 0.9335], ["O", 0.3069, 0.4801, 0.4238], ["O", 0.0455, 0.3485, 0.5507], ["O", 0.9788, 0.5197, 0.6897], ["N", 0.5082, 0.1821, 0.6586]]}, "run_times": ["r²SCAN and HSE06 on the channel's crystal in our DFT code (8 atoms): 8 s on 16 vCPUs (Intel Xeon).", "melt, quench and vibrations of the glass with PET-MAD, 6 runs (110 atoms): 989 to 2,189 s each on 4 vCPUs (AMD EPYC, Intel Xeon).", "r²SCAN relaxation of the glass in our DFT code, 6 runs (110 atoms): 156 to 483 s each on 16 vCPUs (AMD EPYC).", "levels of the glass in our DFT code, once with HSE06 and twice with dielectric-dependent PBE0, 6 runs (110 atoms): 229 to 581 s each on 16 vCPUs (AMD EPYC, Intel Xeon).", "melt and quench of the insulator on the channel with PET-MAD, 10 runs (284 atoms): 714 to 1,800 s each on 16 vCPUs (AMD EPYC, Intel Xeon).", "r²SCAN relaxation of the stack in our DFT code, 10 runs (380 atoms): 240 to 315 s each on 16 vCPUs (AMD EPYC)."]}